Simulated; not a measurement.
{"series": "Selective deposition: MoO₂Cl₂ [dichlorodioxomolybdenum] on a layer of each inhibitor on aminated monoclinic HfO₂(001), with 3.8 bridging NH₂ and 3.8 bridging OH per nm²", "what_changes": "the inhibitor", "about": "These values are gathered from the members' own records, and the series may have further members that aren't given here. A pair of members is compared in the methods that have both. The methods disagree on it if two put it in opposite orders, each by more than any stated margin, and it's otherwise too close to tell if one is within that margin. Signs are counted likewise. A percentage is null where the mean size is within the margin. Agreement between methods doesn't show that they're right.", "quantities": [{"quantity": "the whole precursor's adsorption energy on the full layer, in eV", "methods_and_checks": ["Plane-wave PAW DFT on slabs in the DFT code. Learned potentials proposed the structures, r²SCAN+rVV10 converged them, and any other method is a single point on those. Energies have no zero-point terms. Each member has the fastest of its searched reactions, by transition-state theory at 250 °C and 10 Pa, so the sort can change along the series. A product can fall back until its by-product leaves, or until a further step uses it up, which is assumed to take a second. An H atom that splits off an arriving molecule on a metal is assumed not to return. The layer is one packing in a small periodic cell, on an ideal slab, and a missing molecule repeats in every cell. A real layer has a range of gaps, and boundaries and dirt, and can spread aside to make room. A co-reactant can also change it, as by hydrolysing a silane's remaining ligands. So these numbers don't say whether a real film grows. No barrier in a layer has been checked against a measurement. Forty cases on layers were searched again, from another seed and with twice the effort. In r²SCAN+rVV10, 76 bound states moved by 0.06 eV on average (5% of the binding), and three were lower by 0.2 to 0.9 eV. 126 reactions' tops moved by 0.15 eV (13% of their mean distance from the gas's level): 12 were lower by 0.2 to 1.3 eV, and 14 higher by 0.2 to 1.0. So the fastest rate at 250 °C moved over a hundredfold on 17 of 75 faces. Both searches share their potentials and their rules for sites, and can miss the same path. These are calculated steps on ideal slabs, and no forecast of whether or where a film grows, even where the methods agree. A rule that we built on such steps called 22 of 50 published cases of selective deposition rightly (44%), where always saying “no selectivity” gets 25."], "members": [{"member": "BuSH [butanethiol]", "r²SCAN+rVV10": -0.37, "rev-vdW-DF2": -0.26, "optB88-vdW": -0.43, "HSE06-D3(BJ)": -0.43, "ωB97M-V": -0.4}, {"member": "aniline", "r²SCAN+rVV10": -0.61, "rev-vdW-DF2": -0.41, "optB88-vdW": -0.64, "HSE06-D3(BJ)": -0.72}], "agreement": {"margin": 0.1, "all methods": {"on_each_member's_sign": {"agree": 2, "disagree": 0}, "on_each_pair's_order": {"agree": 1, "disagree": 0}}, "rev-vdW-DF2 against r²SCAN+rVV10": {"on_each_member's_sign": {"agree": 2, "disagree": 0}, "on_each_pair's_order": {"agree": 1, "disagree": 0}, "mean_difference": 0.155, "mean_absolute_difference_as_percent_of_the_mean_size": 31.6, "mean_absolute_difference_in_changes_between_members_as_percent_of_their_mean_size": 37.5}, "optB88-vdW against r²SCAN+rVV10": {"on_each_member's_sign": {"agree": 2, "disagree": 0}, "on_each_pair's_order": {"agree": 1, "disagree": 0}, "mean_difference": -0.045, "mean_absolute_difference_as_percent_of_the_mean_size": 9.2, "mean_absolute_difference_in_changes_between_members_as_percent_of_their_mean_size": 12.5}, "HSE06-D3(BJ) against r²SCAN+rVV10": {"on_each_member's_sign": {"agree": 2, "disagree": 0}, "on_each_pair's_order": {"agree": 1, "disagree": 0}, "mean_difference": -0.085, "mean_absolute_difference_as_percent_of_the_mean_size": 17.3, "mean_absolute_difference_in_changes_between_members_as_percent_of_their_mean_size": 20.8}}}, {"quantity": "the energy of the fastest reaction's top on the full layer, from the reactants, in eV"}, {"quantity": "the whole precursor's adsorption energy on the layer with one molecule missing, in eV", "methods_and_checks": ["Plane-wave PAW DFT on slabs in the DFT code. Learned potentials proposed the structures, r²SCAN+rVV10 converged them, and any other method is a single point on those. Energies have no zero-point terms. Each member has the fastest of its searched reactions, by transition-state theory at 250 °C and 10 Pa, so the sort can change along the series. A product can fall back until its by-product leaves, or until a further step uses it up, which is assumed to take a second. An H atom that splits off an arriving molecule on a metal is assumed not to return. The layer is one packing in a small periodic cell, on an ideal slab, and a missing molecule repeats in every cell. A real layer has a range of gaps, and boundaries and dirt, and can spread aside to make room. A co-reactant can also change it, as by hydrolysing a silane's remaining ligands. So these numbers don't say whether a real film grows. No barrier in a layer has been checked against a measurement. Forty cases on layers were searched again, from another seed and with twice the effort. In r²SCAN+rVV10, 76 bound states moved by 0.06 eV on average (5% of the binding), and three were lower by 0.2 to 0.9 eV. 126 reactions' tops moved by 0.15 eV (13% of their mean distance from the gas's level): 12 were lower by 0.2 to 1.3 eV, and 14 higher by 0.2 to 1.0. So the fastest rate at 250 °C moved over a hundredfold on 17 of 75 faces. Both searches share their potentials and their rules for sites, and can miss the same path. These are calculated steps on ideal slabs, and no forecast of whether or where a film grows, even where the methods agree. A rule that we built on such steps called 22 of 50 published cases of selective deposition rightly (44%), where always saying “no selectivity” gets 25."], "members": [{"member": "BuSH [butanethiol]", "r²SCAN+rVV10": -1.63, "rev-vdW-DF2": -1.32, "optB88-vdW": -1.54, "HSE06-D3(BJ)": -1.9, "ωB97M-V": -1.75}, {"member": "aniline", "r²SCAN+rVV10": -1.58, "rev-vdW-DF2": -1.14, "optB88-vdW": -1.39, "HSE06-D3(BJ)": -1.66, "ωB97M-V": -1.74}], "agreement": {"margin": 0.1, "all methods": {"on_each_member's_sign": {"agree": 2, "disagree": 0}, "on_each_pair's_order": {"agree": 0, "disagree": 0, "too_close_to_tell": 1}}, "rev-vdW-DF2 against r²SCAN+rVV10": {"on_each_member's_sign": {"agree": 2, "disagree": 0}, "on_each_pair's_order": {"agree": 0, "disagree": 0, "too_close_to_tell": 1}, "mean_difference": 0.375, "mean_absolute_difference_as_percent_of_the_mean_size": 23.4, "mean_absolute_difference_in_changes_between_members_as_percent_of_their_mean_size": null}, "optB88-vdW against r²SCAN+rVV10": {"on_each_member's_sign": {"agree": 2, "disagree": 0}, "on_each_pair's_order": {"agree": 0, "disagree": 0, "too_close_to_tell": 1}, "mean_difference": 0.14, "mean_absolute_difference_as_percent_of_the_mean_size": 8.7, "mean_absolute_difference_in_changes_between_members_as_percent_of_their_mean_size": null}, "HSE06-D3(BJ) against r²SCAN+rVV10": {"on_each_member's_sign": {"agree": 2, "disagree": 0}, "on_each_pair's_order": {"agree": 0, "disagree": 0, "too_close_to_tell": 1}, "mean_difference": -0.175, "mean_absolute_difference_as_percent_of_the_mean_size": 10.9, "mean_absolute_difference_in_changes_between_members_as_percent_of_their_mean_size": null}, "ωB97M-V against r²SCAN+rVV10": {"on_each_member's_sign": {"agree": 2, "disagree": 0}, "on_each_pair's_order": {"agree": 0, "disagree": 0, "too_close_to_tell": 1}, "mean_difference": -0.14, "mean_absolute_difference_as_percent_of_the_mean_size": 8.7, "mean_absolute_difference_in_changes_between_members_as_percent_of_their_mean_size": null}}}]}